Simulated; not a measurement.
{"formula": "Ca6Ag5Sn", "space_group": "Immm", "property": "plasma frequency and Fermi velocity", "method": {"name": "r²SCAN", "program": "The DFT code and BoltzTraP2 26.3.1", "known_error": "In our tests on 28 metals, its plasma frequencies missed the measured ones by 13% in the median and were mostly too high, most of all in the magnets Fe and FeSn, at 1.7 and 2.6 times the measured."}, "notes": ["BoltzTraP2 interpolated the bands from 4016 irreducible k-points. The sums over the Fermi surface are at 300 K, without spin–orbit coupling. The plasma frequency is Drude's, unscreened. All electrons are taken to have one mean free path λ, which isn't calculated. Correlations that make electrons heavier are left out."], "values": {"plasma_frequency_eV": 4.02, "rms_fermi_velocity_1e5_m_per_s": 5.45, "resistivity_times_mean_free_path_1e-16_ohm_m2": 17.8, "lowest_plasma_frequency_eV": 3.75, "highest_plasma_frequency_eV": 4.19, "resistivity_times_mean_free_path_along_best_axis_1e-16_ohm_m2": 16.7, "resistivity_times_mean_free_path_along_worst_axis_1e-16_ohm_m2": 19.8}, "structure": {"cell": {"a": 5.163, "b": 7.589, "c": 15.659}, "sites": [["Ca", "4g", 0, 0.2456, 0], ["Ca", "8l", 0, 0.2512, 0.3328], ["Ag", "2b", 0, 0.5, 0.5], ["Ag", "4i", 0, 0, 0.1662], ["Ag", "4j", 0.5, 0, 0.3332], ["Sn", "2c", 0.5, 0.5, 0]], "relaxed_in": "r²SCAN", "starting_structure": "a calculated one from the Alexandria database"}, "ground_state": {"method": "r²SCAN", "program": "dft", "energy_above_hull_meV_per_atom": 44, "magnetic_order": "none"}, "notes_on_the_results": {"notes": ["The plasma frequency is 4.19 eV along a, 4.12 along b and 3.75 along c, with a root mean square of 4.02. On their own k-mesh, these sums have 0.53 states per eV and atom at the Fermi level.", "The resistivity times λ is 16.7 × 10⁻¹⁶ Ω m² along a, 17.2 along b and 19.8 along c, with a harmonic mean of 17.8.", "The remaining notes are on the crystal's structure and ground state.", "The crystal's relaxation began in space group C2/m with 12 atoms in the primitive cell, and ended within 0.03 Å of the higher symmetry of space group Immm."]}, "run_times": {"this_property": ["r²SCAN single point with band energies, 13 runs (12 atoms, 144 k-points): from 15 s (bands at 70 k-points) to 61 s (bands at 1,004 k-points) on 16 vCPUs (AMD EPYC), summing to 8.8 min.", "BoltzTraP2, band interpolation and Boltzmann transport, 4 runs (12 atoms, 6 bands): from 4 s (70 irreducible k-points) to 13 s (1,364 irreducible k-points) on 4 vCPUs (AMD EPYC), summing to 29 s.", "BoltzTraP2, band interpolation and Boltzmann transport (12 atoms, 6 bands, 4,016 irreducible k-points): 41 s on 32 vCPUs (AMD EPYC).", "Together these used 2.8 vCPU-hours."]}}